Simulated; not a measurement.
{"formula": "CsBi2", "space_group": "Fd-3m", "property": "relaxed structure and ground state", "method": {"name": "LDA", "program": "dft", "in_general": "The crystal is relaxed with density functional theory in a plane-wave PAW code, using LDA, the local density approximation, with spin. DFT starts from a learned potential's guess (PET-MAD or PET-OMat) where that lies near the starting structure, and from the starting structure too where the guess goes far. A few collinear magnetic orders are tried wherever a moment survives, and the relaxation keeps the starting symmetry unless such an order lowers it. All this is at 0 K, for perfectly ordered crystals, without zero-point energy, spin–orbit coupling, a Hubbard U or long-range dispersion forces.", "caveats": ["Its PAW files were made for PBE, and in tests two programs' LDA formation energies typically differed by 0.01 eV per atom, and by 0.02 in oxides."]}, "structure": {"origin_choice": 2, "cell": {"a": 9.511}, "sites": [["Cs", "8a", 0.125, 0.125, 0.125], ["Bi", "16d", 0.5, 0.5, 0.5]], "relaxed_in": "LDA", "starting_structure": "a calculated one from the Materials Project", "before_relaxation": {"space_group": "Fd-3m", "origin_choice": 2, "cell": {"a": 9.759}, "sites": [["Cs", "8a", 0.125, 0.125, 0.125], ["Bi", "16d", 0.5, 0.5, 0.5]]}}, "values": {"volume_Å3_per_atom": 35.85, "density_g_per_cm3": 8.5, "formation_energy_eV_per_atom": -0.39, "band_gap_eV": 0.0, "magnetic_order": "none"}, "notes_on_the_results": {"notes": ["Relaxed CsBi₂: space group Fd-3m, 6 atoms in the primitive cell, 35.85 Å³ per atom, 8.50 g/cm³", "Neighbours: Cs has 12 Bi at 3.94 Å and 4 Cs at 4.12 Å. Bi has 6 Bi at 3.36 Å and 6 Cs at 3.94 Å.", "Formation energy: −0.390 eV per atom, from bcc Cs (space group Im-3m) and rhombohedral Bi (space group R-3m).", "Magnetism: no moments survive from a start with parallel spins.", "Band gap (LDA): none, so it is a metal. The density of states at the Fermi level, averaged over about 0.1 eV, is 0.44 per eV per atom."]}, "run_times": {"this_calculation": ["LDA single point, 3 runs (6 atoms): from 3 s (6×6×6 k-mesh, light settings) to 5 s (4×4×4 k-mesh, spin-polarised) on 4 vCPUs (AMD EPYC), summing to 12 s.", "LDA relaxation, 2 runs (6 atoms): 6 s (6×6×6 k-mesh, 5 steps) and 6 s (432 k-points, 4 steps) on 4 vCPUs (AMD EPYC).", "LDA single point with band energies, 2 runs (6 atoms, bands at 45 k-points): 6 s (6×6×6 k-mesh) and 6 s (432 k-points) on 4 vCPUs (AMD EPYC).", "Together these used 2.4 vCPU-minutes."]}}